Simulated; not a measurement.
{"formula": "Ba2ZnSi2O7", "space_group": "C2/c", "property": "point defect", "of": {"defect": "O vacancy", "site": ["O", "8f", 0.199, 0.1573, 0.7649]}, "method": {"name": "HSE06 supercell at one k-point, with the atoms held where r²SCAN left them after a search in PBEsol, and corrected for its size", "program": "VASP 6.6.1, with our DFT code for the band gap and the permittivities, and pydefect 0.10.1 for the correction", "known_error": "Seven anion vacancies' levels were 0.5 eV from measured ones on average."}, "notes": ["The remaining notes are on the crystal's structure and ground state.", "The gap in r²SCAN is typically 20 to 30% too narrow, by our tests."], "caution": "Some of these results are doubtful; see the notes after them.", "values": {"host_band_gap_eV": 5.92, "stable_charges": [2, 0], "further_charges_may_be_stable": true, "transition_levels": [{"charges": "+2/0", "above_valence_band_eV": 2.81, "below_conduction_band_eV": 3.1}]}, "structure": {"cell": {"a": 8.44, "b": 10.74, "c": 8.448, "beta": 111.07}, "sites": [["Ba", "8f", 0.2263, 0.0424, 0.4738], ["Zn", "4e", 0, 0.7416, 0.25], ["Si", "8f", 0.1141, 0.2816, 0.1371], ["O", "4e", 0, 0.3333, 0.25], ["O", "8f", 0.0286, 0.3525, 0.9555], ["O", "8f", 0.1093, 0.1323, 0.1322], ["O", "8f", 0.199, 0.1573, 0.7649]], "relaxed_in": "r²SCAN", "starting_structure": "a measured one from the Crystallography Open Database"}, "ground_state": {"method": "r²SCAN", "program": "our DFT code", "energy_above_hull_meV_per_atom": 0, "magnetic_order": "none"}, "notes_on_the_results": {"notes": ["Charges from +2 to 0 were calculated, in a supercell of 72 atoms whose images lie 9.6 Å apart. There, at one mean-value k-point, away from Γ, VASP relaxed about 16 defect structures with PBEsol, and then, with r²SCAN, the best at each charge that the defect held. A relaxation stops, often at its first step in the second functional, once it is predicted to gain under 4 meV more in the first or 8 meV in the second, and that gain is counted. One that runs out of steps may have up to 50 meV left. The size correction (after Kumagai and Oba) uses a static permittivity of 7.6 to 9.8 by axis. Of three sites it is on the one that is lowest at a charge of +2, by 0.33 and 0.88 eV in PBEsol. Its other charges were started only there, and on another site its levels may differ. Of the four sites that O has, only three were calculated.", "VASP then ran HSE06 on four of the defect's structures and on the perfect cell, with the atoms held. Those are the states that were stable in r²SCAN or might become so, and the hybrid hasn't tested any other charge. The valence-band top is the perfect cell's highest level, moved by r²SCAN's step from its k-point to the true top, and the gap of 5.9 eV is HSE06's by our DFT code.", "As the Fermi level rises through the gap, the defect's charge goes from +2 to 0. (+2/0) lies 2.81 eV above the valence-band top and 3.10 eV below the conduction-band bottom. It takes more than one electron at once (negative U), and there the charge +1 lies 0.39 eV higher. No negative state was found to be stable in the gap.", "Counting from the valence-band top, the study from r²SCAN's energies, in the same gap, has (+2/0) at 2.70 eV.", "At a charge of +2, one O atom nearby moves 2.6 Å, into the empty site (so that the vacancy is then on that atom's site), and then has 1 Si at 1.58 Å and 1 Zn at 2.00 Å, while one other O atom moves 1.8 Å towards the site. At a charge of 0, its nearest Si (at first 1.63 Å away) moves about 0.1 Å inwards, and its nearest Zn (at first 1.97 Å away) moves about 0.35 Å inwards.", "Where this defect's charge is +2 or +1, an atom has left its site, or a carrier lies some way off, so the defect has no clear centre. The size correction's point charge is then put at whichever of several places, among the defect's parts, makes the correction largest. One point charge describes so extended a defect only roughly, so those energies and their levels are less sure.", "No run was made at a negative charge, since the search stops where PBEsol shows no level of the defect's own for more electrons, so such a state isn't ruled out.", "At a charge of +2 the vacancy has moved from the site that is named to a neighbouring one, which may be of another kind. Only the nearest neighbours are listed, so longer bonds may be left out.", "HSE06 often makes so wide a gap too narrow, by a few tenths of an eV or, in the widest, by over 2 eV, so levels may lie further from one edge or both than is given, and one just inside the true gap may be missed.", "At +2 the search also started with the cation that has lost its O bonded to another anion nearby. The sites were compared without such starts, which only the reported one had. Where that left a charge with several likely forms, r²SCAN relaxed each, and chose among them. At +1 the hybrid was also run on a form or spin that lay a little higher, and took the lower by its own energies. A lower form that none of the starts leads to isn't ruled out."]}, "run_times": {"this_property": ["Our DFT code, r²SCAN single point (24 atoms, 30 k-points): 13 s on 4 vCPUs (AMD EPYC).", "Our DFT code, HSE06 single point with band energies (24 atoms, 18 k-points, bands at 1 k-point): 77 s on 16 vCPUs (AMD EPYC).", "Our DFT code, r²SCAN single point with band energies (24 atoms, 63 k-points, bands at 4 k-points): 9 s on 16 vCPUs (AMD EPYC).", "Our DFT code, r²SCAN DFPT Γ-point phonons, permittivity and Born charges with their ground state (24 atoms, 30 k-points, further k-points of its own for the field's response): 55 s on 16 vCPUs (Intel Xeon).", "pydefect, finite-size charge corrections, 19 runs: 2 to 4 s each on 4 vCPUs, summing to 57 s.", "Its runs, timed or not, include those on the perfect crystal, and the semilocal search for the defect's structures."]}}